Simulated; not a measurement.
{"formula": "La2Ir3CuSi4", "space_group": "P-4m2", "property": "electric field gradients and quadrupole couplings", "method": {"name": "r²SCAN", "program": "dft", "known_error": "These runs use's own PAW data, which differ from the ground state's."}, "notes": ["The gradients are for atoms at rest. Vzz is the tensor's principal value of largest size. A coupling is the size of eQVzz/h, for the isotope's tabulated quadrupole moment Q (Stone, IAEA, INDC(NDS)-0833, 2021). A site's number counts its element's sites in the structure's order.", "Spin–orbit coupling is left out, which can move the gradients at and beside Ir. In our tests it moved some heavy elements' by next to nothing, and Bi's in Bi₂Se₃ by over half."], "caution": "Some of these results are doubtful; see the notes after them.", "structure": {"cell": {"a": 4.227, "c": 9.867}, "sites": [["La", "2g", 0, 0.5, 0.2534], ["Ir", "1a", 0, 0, 0], ["Ir", "2g", 0, 0.5, 0.6247], ["Cu", "1b", 0.5, 0.5, 0], ["Si", "1c", 0.5, 0.5, 0.5], ["Si", "1d", 0, 0, 0.5], ["Si", "2g", 0, 0.5, 0.8714]], "relaxed_in": "r²SCAN", "starting_structure": "a calculated one from the Alexandria database"}, "values": {"sites": {"La": {"Vzz_1e21_V_per_m2": 7.47, "asymmetry": 0.66, "isotope": "139La", "quadrupole_coupling_size_MHz": 37.2, "highest_NQR_line_MHz": 7.61}, "Ir1": {"Vzz_1e21_V_per_m2": -6.43, "asymmetry": 0.0, "Vzz_axis": "along c", "isotope": "191Ir", "quadrupole_coupling_size_MHz": 127, "highest_NQR_line_MHz": 63.4}, "Ir2": {"Vzz_1e21_V_per_m2": 2.77, "asymmetry": 0.46, "Vzz_axis": "at right angles to c", "isotope": "191Ir", "quadrupole_coupling_size_MHz": 54.6, "highest_NQR_line_MHz": 28.3}, "Cu": {"Vzz_1e21_V_per_m2": 2.88, "asymmetry": 0.0, "isotope": "63Cu", "quadrupole_coupling_size_MHz": 15.3, "highest_NQR_line_MHz": 7.66}, "Si1": {"Vzz_1e21_V_per_m2": -2.29, "asymmetry": 0.0}, "Si2": {"Vzz_1e21_V_per_m2": -2.16, "asymmetry": 0.0}, "Si3": {"Vzz_1e21_V_per_m2": 1.63, "asymmetry": 0.0}}}, "ground_state": {"method": "r²SCAN", "program": "dft", "energy_above_hull_meV_per_atom": 65, "magnetic_order": "none"}, "notes_on_the_results": {"notes": ["By Löwdin's projections in the DFT code, Ir1's d orbitals hold 8.12 electrons, and dxy + dx²−y² − (dxz + dyz)/2 − dz² is −0.16, with z along the axis of Vzz; Ir2's d orbitals hold 8.10 electrons, and dxy + dx²−y² − (dxz + dyz)/2 − dz² is +0.02, with z along the axis of Vzz. These counts move charge from anions to cations, so they compare only between sites with like neighbours, and to about 0.03 electron. A positive imbalance makes Vzz more positive, but uneven p orbitals, which aren't counted, often outweigh it.", "The gradient at Ir1 and Ir2 is less sure than the known error says.", "At La, Cu, Si1, Si2 and Si3, a coarser mesh of k-points may change the gradient by up to a quarter, or by 0.04 × 10²¹ V/m² where it is small."]}, "run_times": {"this_property": ["r²SCAN single point with electric field gradients (10 atoms, 2,250 k-points): 3.3 min on 4 vCPUs (Intel Xeon).", "r²SCAN single point with electric field gradients on a coarser k-mesh as a check (10 atoms, 1,024 k-points): 89 s on 4 vCPUs (Intel Xeon).", "r²SCAN single point (10 atoms, 486 k-points): 41 s on 4 vCPUs (AMD EPYC).", "Together these used 22 vCPU-minutes."]}}